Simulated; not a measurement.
{"material": "amorphous Ge₄₄Se₅₆", "family": "infrared chalcogenide glasses", "design": {"base": "Se", "second": "Ge", "second_percent": 44, "third": null, "third_percent": 0, "fourth": null, "fourth_percent": 0}, "nominal_atomic_percent": {"Ge": 44.0, "Se": 56.0}, "method": "A learned potential (a NEP) cooled 6 melts of about 100 atoms (starting temperature 1200 K) at 0.7 K/ps, under 0.3 GPa, and another, PET-MAD, annealed them. r²SCAN+rVV10 then relaxed each glass's atoms and volume at 0 K. The melts were cooled under a load, which was chosen to bring six trial glasses near their measured densities. So fast a quench leaves more disorder than a real glass has, and the composition may really crystallise or unmix. VASP then calculated the cells in r²SCAN+rVV10 at one k-point, without spin. A cell counts as relaxed if no force is over 0.15 eV/Å. A learned potential proposes how the ions follow a strain or a field, and directions in which it slides are pinned. That can leave one cell's modulus a fifth too high. The moduli are Voigt's averages, an upper bound. Neighbours are counted within 0.4 Å of the sum of their covalent radii but not across four-membered rings, and their means are over the atoms. The mean bond length averages each kind of bond's median. The formation energy is from the elements' crystals and molecules, whose runs had their own cutoff and k-meshes, with no correction. The electrons' responses are plain r²SCAN's. The spectrum is of independent electrons on a finer mesh, with the empty bands raised by HSE06's shift. Tauc's line is fitted where α is 100,000 to 400,000 per cm. The index is at 1550 nm, from that spectrum alone. The index leaves out the defects' absorption, below the Tauc gap or under 0.25 eV in r²SCAN. A nearly gapless cell's index can be a fifth from the others'.", "check_against_measurements": {"summary": "Against measurements on chalcogenide films and glasses, this method's mean error, and its root-mean-square error in a change, were: density 3% low and 4% (32 cases, and 1 with no value); Young's modulus 14% low and 20% (32 cases); index 7% high and 11% (18 cases); dielectric constant κ 4% high and 24% (8 cases, and 2 with no value); Tauc gap 22% low and 29% (27 cases). Over amorphous materials of all sorts, they were 1% high and 2% for 50 bond lengths, and 1% high and 13% for 53 coordination numbers. Between like materials the Tauc gap did no better than predicting no change. There were too few cases to judge dielectric constant κ. No formation energy or thermal conductivity was compared.", "properties": {"density": {"bar": "met", "least_change_taken_as_resolved": "10%"}, "Young's modulus": {"bar": "missed, with an error in a change of 20%, against a bar of 13% and 44% for predicting no change", "least_change_taken_as_resolved": "22%"}, "refractive index": {"bar": "missed, with an error in a change of 11%, against a bar of 3.5% and 22% for predicting no change", "least_change_taken_as_resolved": "13%"}, "mean bond length": {"bar": "missed, with an error in a change of 2.7% among films, against a bar of 2% and 22% for predicting no change", "least_change_taken_as_resolved": "4%"}, "mean coordination number": {"bar": "missed, with an error in a change of 13% (15% among films), against a bar of 10% and 69% for predicting no change", "least_change_taken_as_resolved": "17%"}}, "failed": {"Tauc gap, between like materials": "an error in a change of 29%, against a bar of 9% and 24% for predicting no change"}}, "remarks": ["Tauc's line is fitted to the cells' mean r²SCAN spectrum of independent electrons, raised by that much, where α is 100,000 to 400,000 cm⁻¹."], "density_g_per_cm3": {"mean": 4.621, "standard_error": 0.019, "cells": 6}, "youngs_modulus_gpa": {"mean": 23.428, "standard_error": 1.027, "cells": 6}, "refractive_index": {"mean": 3.069, "standard_error": 0.018, "cells": 4}, "static_dielectric_constant": {"mean": 16.309, "standard_error": 0.638, "cells": 4}, "tauc_gap_ev": {"mean": 1.139, "standard_error": 0.023, "cells": 4}, "mean_coordination": {"mean": 2.87, "standard_error": 0.004, "cells": 6}, "mean_bond_length_angstrom": {"mean": 2.464, "standard_error": 0.005, "cells": 6}, "formation_energy_ev_per_atom": {"mean": -0.156, "standard_error": 0.001, "cells": 6}, "reuss_lower_bound_on_youngs_modulus_gpa": 20.935, "neighbours": {"Ge": {"Ge": {"number": 0.538, "median_distance_angstrom": 2.581}, "Se": {"number": 2.992, "median_distance_angstrom": 2.454}}, "Se": {"Ge": {"number": 2.351, "median_distance_angstrom": 2.454}}}, "spectrum": {"note": "Near and below the gap it includes the defect states that so fast a quench leaves.", "photon_energy_ev": [0.1, 0.6, 1.1, 1.6, 2.1, 2.6, 3.1, 3.6, 4.1], "epsilon_2": [0.0, 0.0, 0.116, 1.735, 4.296, 6.096, 7.882, 9.239, 10.337]}, "notes_on_the_results": {"remarks": ["HSE06's highest filled and lowest empty levels at Γ, which may be a defect's, lie 1.32, 1.05, 1.31, 1.29 eV apart in the cells. It puts the six levels on each side of the gap 0.43 eV further apart, on average, than r²SCAN does.", "The cells' own indices are 3.055, 3.100, 3.024, 3.098, and those cells' mean density is 4.648 g/cm³."]}, "run_times": ["melt and quench on a learned NEP in LAMMPS, and an anneal on PET-MAD-S 1.6, 6 runs (100 atoms): 723 to 1,231 s each on 4 vCPUs (AMD EPYC, Intel Xeon).", "r²SCAN+rVV10 relaxation in VASP, 6 runs (100 atoms): 414 to 1,139 s each on 16 vCPUs (AMD EPYC, Intel Xeon).", "r²SCAN response to a field in VASP, 4 runs (100 atoms): 1,394 to 2,604 s each on 16 vCPUs (AMD EPYC, Intel Xeon).", "r²SCAN+rVV10 force constants in VASP, 4 runs (100 atoms): 352 to 466 s each on 16 vCPUs (Intel Xeon).", "r²SCAN+rVV10 elastic constants in VASP, 6 runs (100 atoms): 584 to 890 s each on 16 vCPUs (AMD EPYC, Intel Xeon).", "HSE06 levels in VASP, 4 runs (100 atoms): 144 to 190 s each on 16 vCPUs (AMD EPYC, Intel Xeon).", "r²SCAN optical spectrum in VASP, 4 runs (100 atoms): 378 to 600 s each on 16 vCPUs (AMD EPYC, Intel Xeon)."]}